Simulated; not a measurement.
{"material": "P4/mmm CoPt(001) on P6₃/mmc PtSn(10-10)", "family": "joints between two conductors", "design": {"substrate": "PtSn", "film": "CoPt", "fit": 1}, "method": "One abrupt interface between two stoichiometric slabs in vacuum, at 0 K, with the film strained to the substrate. Indices are on the axes of each space group's standard setting. Each crystal was relaxed beforehand in r²SCAN+rVV10 in VASP. The learned potential PET-MAD ranked its faces and endings, and with D3 chose the arrangement, and but for magnetic metals and some other magnets set the film's thinning and inner displacements and each slab's far face, which DFT holds as they are. r²SCAN+rVV10 in our DFT code (PAW, 480 eV, dipole correction) relaxed up to 6 Å on each side of the interface, and the same atoms of each slab alone, for up to three pairs of endings. The values are those of the pair with the highest work of separation less the cost of its two cuts, which is the potential's less what the bare slabs gain in DFT.", "check_against_measurements": {"summary": "The works were compared with published values for 30 pairs. The 6 pairs of solid elements, whose values rest on estimated surface energies, were 0.27 J/m² off (root mean square), but the 24 of a metal on a carbide, nitride or boride, mostly measured as liquid drops and then raised by 28% (the median by which the solid metals' calculated surface energies exceed their liquids' measured surface tensions), were 1.3 J/m² too high on average, and their differences hardly beat predicting none (1.15 against 1.26 J/m²). The work functions of 41 faces, nearly all of elements, were 0.31 eV off, and 0.11 eV too low on average. Works between other compounds, and the distance, are unchecked. About a fifth of the library was added after this comparison: most of its magnets, ordered alloys and semimetals, every crystal of over 24 atoms, and those with Pr, Nd or a noble gas.", "properties": {"work of separation": {"bar": "missed, with an error in a change of 1.18 J/m², against a bar of 0.45 and 1.44 for predicting no change", "least_change_taken_as_resolved": "1.45 J/m²"}, "contact potential": {"bar": "missed, with an error in a change of 0.41 eV, against a bar of 0.30 and 0.82 for predicting no change", "least_change_taken_as_resolved": "0.45 eV"}}}, "warnings": ["Nothing tests how far the two crystals would react in time, or whether this interface could be grown. Other faces, endings or oxygen contents can give very different values."], "substrate": {"formula": "PtSn", "space_group": "P6_3/mmc", "lattice_lengths_A": [4.128, 4.128, 5.466], "face": "(10-10)", "cells_in_the_ending": 1, "outer_planes_before_relaxing": "Sn, Pt₂ at 1.2 Å, Sn at 2.4 Å", "on_the_relaxed_bare_face": "each element's outermost atom lies at a depth of 0.0 Å for Sn and 1.1 Å for Pt", "bare_work_function_eV": 4.53}, "film": {"formula": "CoPt", "space_group": "P4/mmm", "lattice_lengths_A": [2.672, 2.672, 3.711], "face": "(001)", "cells_in_the_ending": 1, "outer_planes_before_relaxing": "Pt, Co at 1.9 Å", "on_the_relaxed_bare_face": "each element's outermost atom lies at a depth of 0.0 Å for Pt and 1.7 Å for Co", "note": "The lattice lengths are the unstrained crystal's, and the bare levels the strained film's.", "bare_work_function_eV": 5.26}, "fit": "6 cells of CoPt(001) on 2 of PtSn(10-10), with [100] along [0001], in 45.1 Å² and 80 atoms; the film is strained by +3.0% and +2.3% in the plane and −2.9% along its normal", "values": {"work_of_separation_J_per_m2": 2.74, "shortest_distance_across_A": 2.61, "contact_potential_eV": 0.73}, "standard_errors": {}, "definitions": {"work_of_separation_J_per_m2": "The energy to part the interface into two relaxed slabs, with the film still strained.", "shortest_distance_across_A": "The shortest distance between an atom of the substrate and one of the film.", "contact_potential_eV": "The film's work function less the substrate's, on the bare faces that join."}, "search": ["the learned potential PET-MAD, with D3's dispersion, relaxed 32 placings of 2 pairs of endings, and has a work of separation of 2.80 J/m² for this one", "PtSn ends, before relaxing and in one cell of its face, in Sn, Pt₂ at 1.2 Å, Sn at 2.4 Å", "CoPt ends, before relaxing and in one cell of its face, in Pt, Co at 1.9 Å", "the potential has no spin, and was given Ni in place of Co", "in the search, ferromagnetic CoPt kept its bulk's structure throughout"], "other_endings": ["in the same DFT with CoPt ending in Co, Pt at 1.9 Å, which ranks 0.16 J/m² behind: contact potential −0.14 eV and work of separation 2.65 J/m², with a bare work function of 4.39 eV for CoPt and Co–Sn nearest across (its joined cell's furthest atom, of Co, moved 0.40 Å)"], "bonding": "shortest distance across 2.61 Å (Pt–Sn, the film's atom first); contacts within 1.17 times their covalent radii and 0.7 Å of both atoms' shortest: Pt–Sn 17.7 per nm² at 2.61–3.08 Å, Pt–Pt 8.9 per nm² at 2.93–2.99 Å", "structure": {"cell_A": [[0.0, 5.466, 0.0], [-8.256, 0.0, 0.0], [0.0, 0.0, 40.32]], "symbols": "Sn Pt Pt Sn Sn Pt Pt Sn Sn Pt Pt Sn Sn Pt Pt Sn Sn Pt Pt Sn Sn Pt Pt Sn Sn Pt Pt Sn Sn Pt Pt Sn Co Pt Co Pt Co Pt Co Pt Co Pt Co Pt Co Pt Co Pt Co Pt Co Pt Co Pt Co Pt Co Pt Co Pt Co Pt Co Pt Co Pt Co Pt Co Pt Co Pt Co Pt Co Pt Co Pt Co Pt", "substrate_atoms": 32, "positions_from_the_learned_potential_A": [[-4.13, 1.37, 6.59], [-2.07, 5.45, 7.65], [-2.07, 2.76, 7.64], [-0.0, 4.1, 8.78], [-2.06, 1.37, 9.98], [-4.13, 5.47, 11.16], [-4.13, 2.73, 11.16], [-2.06, 4.1, 12.33], [-4.13, 1.37, 13.53], [-2.03, 5.46, 14.7], [-2.03, 2.73, 14.7], [-8.25, 4.1, 16.03], [-1.96, 1.36, 17.07], [-4.15, 0.05, 18.06], [-4.15, 2.68, 18.06], [-2.19, 4.09, 19.04], [-0.0, 1.37, 6.59], [-6.2, 5.45, 7.65], [-6.2, 2.76, 7.64], [-4.13, 4.1, 8.78], [-6.19, 1.37, 9.98], [-0.0, 5.47, 11.16], [-0.0, 2.73, 11.16], [-6.19, 4.1, 12.33], [-8.26, 1.37, 13.53], [-6.23, 5.46, 14.7], [-6.23, 2.73, 14.71], [-4.13, 4.1, 15.79], [-6.3, 1.36, 17.06], [-8.25, 0.02, 18.42], [-8.25, 2.7, 18.42], [-6.03, 4.09, 19.22], [-5.76, 4.09, 33.73], [-4.38, 5.46, 31.93], [-5.76, 4.09, 30.13], [-4.38, 5.46, 28.33], [-5.76, 4.09, 26.53], [-4.38, 5.46, 24.72], [-5.76, 4.09, 22.92], [-4.38, 5.46, 21.12], [-3.0, 4.09, 33.73], [-1.63, 5.46, 31.93], [-3.0, 4.09, 30.13], [-1.63, 5.46, 28.33], [-3.0, 4.09, 26.53], [-1.63, 5.46, 24.72], [-3.0, 4.09, 22.92], [-1.63, 5.46, 21.12], [-0.25, 4.09, 33.73], [-7.13, 5.46, 31.93], [-0.25, 4.09, 30.13], [-7.13, 5.46, 28.33], [-0.25, 4.09, 26.53], [-7.13, 5.46, 24.72], [-0.25, 4.09, 22.92], [-7.13, 5.46, 21.12], [-5.76, 1.36, 33.73], [-4.38, 2.73, 31.93], [-5.76, 1.36, 30.13], [-4.38, 2.73, 28.33], [-5.76, 1.36, 26.53], [-4.38, 2.73, 24.72], [-5.76, 1.36, 22.92], [-4.38, 2.73, 21.12], [-3.0, 1.36, 33.73], [-1.63, 2.73, 31.93], [-3.0, 1.36, 30.13], [-1.63, 2.73, 28.33], [-3.0, 1.36, 26.53], [-1.63, 2.73, 24.72], [-3.0, 1.36, 22.92], [-1.63, 2.73, 21.12], [-0.25, 1.36, 33.73], [-7.13, 2.73, 31.93], [-0.25, 1.36, 30.13], [-7.13, 2.73, 28.33], [-0.25, 1.36, 26.53], [-7.13, 2.73, 24.72], [-0.25, 1.36, 22.92], [-7.13, 2.73, 21.12]], "relaxed_positions_A": [[-4.13, 1.37, 6.59], [-2.07, 5.45, 7.65], [-2.07, 2.76, 7.64], [-0.0, 4.1, 8.78], [-2.06, 1.37, 9.98], [-4.13, 5.47, 11.16], [-4.13, 2.73, 11.16], [-2.06, 4.1, 12.33], [-4.13, 1.37, 13.53], [-2.03, 5.47, 14.71], [-2.03, 2.73, 14.71], [-8.26, 4.1, 16.03], [-1.98, 1.37, 17.1], [-4.13, 0.03, 18.05], [-4.13, 2.7, 18.05], [-2.21, 4.1, 19.23], [-0.0, 1.37, 6.59], [-6.2, 5.45, 7.65], [-6.2, 2.76, 7.64], [-4.13, 4.1, 8.78], [-6.19, 1.37, 9.98], [-0.0, 5.47, 11.16], [-0.0, 2.73, 11.16], [-6.19, 4.1, 12.33], [-8.26, 1.37, 13.53], [-6.23, 5.47, 14.72], [-6.23, 2.73, 14.72], [-4.12, 4.1, 15.79], [-6.29, 1.37, 17.1], [-8.27, 0.02, 18.41], [-8.27, 2.71, 18.41], [-6.06, 4.1, 19.23], [-5.73, 4.1, 33.7], [-4.36, 5.47, 31.9], [-5.73, 4.1, 30.1], [-4.36, 5.47, 28.3], [-5.73, 4.1, 26.49], [-4.36, 5.47, 24.72], [-5.68, 4.1, 22.86], [-4.34, 5.49, 20.98], [-2.98, 4.1, 33.7], [-1.6, 5.47, 31.9], [-2.98, 4.1, 30.1], [-1.6, 5.47, 28.3], [-2.98, 4.1, 26.49], [-1.63, 5.46, 24.67], [-3.12, 4.1, 22.88], [-1.59, 5.5, 21.34], [-0.23, 4.1, 33.7], [-7.11, 5.47, 31.9], [-0.23, 4.1, 30.1], [-7.11, 5.47, 28.3], [-0.23, 4.1, 26.49], [-7.08, 5.46, 24.72], [-0.14, 4.1, 22.92], [-7.14, 5.5, 21.17], [-5.73, 1.37, 33.7], [-4.36, 2.73, 31.9], [-5.73, 1.37, 30.1], [-4.36, 2.73, 28.3], [-5.73, 1.37, 26.49], [-4.36, 2.73, 24.72], [-5.67, 1.37, 22.83], [-4.34, 2.71, 20.98], [-2.98, 1.37, 33.7], [-1.6, 2.73, 31.9], [-2.98, 1.37, 30.1], [-1.6, 2.73, 28.3], [-2.98, 1.37, 26.49], [-1.63, 2.74, 24.67], [-3.14, 1.37, 22.89], [-1.59, 2.7, 21.33], [-0.23, 1.37, 33.7], [-7.11, 2.73, 31.9], [-0.23, 1.37, 30.1], [-7.11, 2.73, 28.3], [-0.23, 1.37, 26.49], [-7.08, 2.74, 24.72], [-0.15, 1.37, 23.01], [-7.14, 2.7, 21.17]], "largest_force_eV_per_A": 0.029}, "run_times": ["structure search with the learned potential PET-MAD and D3 (80 atoms): 109 s on 16 vCPUs (AMD EPYC).", "r²SCAN+rVV10 relaxation of a slab in our DFT code, 8 runs (32 to 80 atoms): 58 to 4,093 s each on 16 vCPUs (AMD EPYC, Intel Xeon).", "r²SCAN+rVV10 single point of a slab in our DFT code, 5 runs (32 to 80 atoms): 35 to 2,226 s each on 16 vCPUs (AMD EPYC, Intel Xeon)."]}